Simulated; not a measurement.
{"material": "amorphous SiO₂/largely crystalline HfO₂ with an oxide layer of 75% In and 25% Lu", "family": "dipole layers between amorphous silica and largely crystalline hafnia", "design": {"dopant": "In", "codopant": "Lu", "share": 25}, "added_cations_1e14_per_cm2": {"In": 5.44, "Lu": 1.81}, "method": "Learned potentials made this structure. NEP89 quenched the two films, and PET-MAD relaxed them, and then, with every mass set to 25 u, melted the middle of the stack at 5000 K, held it at 3200 K for 4.5 ps, cooled it to 1400 K in 9 ps and then to 100 K, and relaxed it. r²SCAN at 500 eV (PAW, Γ point, dipole correction) then relaxed it for up to 12 steps, towards 0.12 eV/Å. Atoms tagged 0 stayed where the potentials put them, and those tagged 2 moved as one body. The undoped stacks' and crystalline oxides' values were calculated beforehand in the DFT code, with the same PAW files. A threshold shift is the vacuum step of a blank, which is the same stack with a layer of HfO₂, less this stack's.", "check_against_measurements": "This method missed its check: for six elements, differences between mean shifts were 0.32 V off, where 0.25 was allowed and predicting no change gives 0.44. That supports a large change's direction, and not its size. The other quantities are unchecked. No measured shift was compared for In. No measured shift was compared for Lu.", "limits": "There is no silicon channel, gate metal or fixed charge, and the layer was put at the interface by hand. The potentials have no explicit long-range electrostatics. PET-MAD's energies favour large dipoles more than r²SCAN's do, so it probably exaggerates differences between layers. The slab's free faces can set its gap. The melt's height is fixed by an assumed volume for each oxide, which the added thickness mostly repeats.", "note": "This is one small glass. Its step scatters from glass to glass by 0.6 to 1.2 V, depending on the layer, so only the mean of many is a prediction. A state's shares are as the DFT code divides it among the atoms, and another division would give other shares.", "zero_of_the_shifts": "The blank only adds HfO₂ to HfO₂, which should shift nothing, yet its vacuum step lies 0.26 ± 0.05 V from that of the stack with no layer, for an unknown cause. So the zero of these shifts is unsure by about that much, and those from the blank were mostly more negative than the measured ones. This layer's mean shift is negative from the blank and positive from the stack with no layer, so the calculation doesn't show which way it moves a threshold.", "threshold_shift_of_all_cells_V": {"mean": -0.205, "standard_error": 0.072, "cells": 127, "mean_from_the_stack_with_no_layer": 0.057}, "r2SCAN": {"vacuum_step_hafnia_less_silica_eV": -1.216, "slab_gap_eV": 3.102, "highest_filled_state_shares": {"O": 0.91, "Si": 0.0, "Hf": 0.04, "In": 0.01, "Lu": 0.04}, "lowest_empty_state_shares": {"O": 0.54, "Si": 0.04, "Hf": 0.05, "In": 0.36, "Lu": 0.02}, "threshold_shift_V": 0.114, "largest_force_left_eV_per_angstrom": 0.577, "dopants": {"In": {"effective_coordination_number": 4.56, "oxygen_bond_angstrom": 2.128, "share_of_its_oxygens_on_Si": 0.58, "share_of_its_oxygens_on_Hf": 0.46}, "Lu": {"effective_coordination_number": 4.62, "oxygen_bond_angstrom": 2.176, "share_of_its_oxygens_on_Si": 0.6, "share_of_its_oxygens_on_Hf": 0.4}}, "Si_O_Si_bridges": 38, "oxygens_on_one_Si": 19, "O_O_bonds": 0}, "structure_from_the_learned_potentials": {"cell_angstrom": [10.5, 10.5, 29.0], "elements": "O Si O Si O O Si Si O Si O Si O O O O Si O O O O Si Si O O O Si O O O O O Si O O O O Si O O O O Si O O Si Si Si O O O Si O O Si O O O O O O Si Si O O O O O Si Si Si Si O O O O O Hf O Hf O Hf O O O O Hf O O O Hf O O O Hf Hf O O O O O Hf O O O Hf O O O O O Hf Hf Hf Hf Hf Hf O O Hf O O O O Hf Hf O Hf O O Hf O Hf O O O O Hf Hf Hf O O O O O O In Lu O O O O In O O In O O In O Lu O In In", "tags": "11000111100000111010100001100110101010001001010000001100100111111111110012121112111122121221121111122122122212211212212221221212222211112212121111111111111111111111", "positions_angstrom": [[0.966, 0.5, 15.687], [0.189, 1.94, 15.808], [5.775, 4.204, 5.531], [0.482, 7.724, 6.174], [7.397, 4.171, 7.54], [2.921, 3.585, 9.881], [6.924, 1.149, 10.626], [4.766, 8.764, 11.724], [6.404, 2.203, 14.403], [7.151, 4.893, 6.094], [1.87, 5.605, 8.409], [2.647, 4.184, 8.42], [4.549, 8.046, 6.432], [10.038, 4.964, 7.405], [7.053, 2.434, 9.617], [6.404, 5.07, 10.506], [6.048, 6.49, 9.929], [0.224, 9.252, 5.63], [7.583, 7.528, 9.721], [6.677, 8.81, 7.545], [5.632, 1.709, 11.461], [1.114, 0.074, 6.082], [10.056, 5.0, 5.774], [2.691, 8.866, 8.335], [0.391, 0.531, 7.45], [10.238, 2.784, 11.669], [0.47, 3.37, 12.976], [0.072, 7.45, 7.749], [1.223, 1.496, 5.301], [9.979, 6.075, 9.828], [0.161, 0.345, 12.315], [8.544, 4.627, 5.27], [2.658, 9.512, 9.835], [0.797, 4.043, 5.294], [2.077, 3.188, 12.835], [3.434, 2.932, 5.585], [6.875, 10.238, 9.801], [5.918, 7.465, 7.063], [4.088, 4.281, 7.684], [10.306, 6.548, 5.292], [3.648, 8.762, 12.929], [8.363, 1.619, 7.635], [0.286, 5.98, 8.43], [8.46, 6.264, 11.898], [2.669, 10.062, 6.135], [9.028, 5.588, 13.247], [9.507, 0.617, 8.258], [7.537, 9.067, 8.89], [5.611, 6.534, 8.355], [2.092, 7.518, 6.122], [8.942, 9.605, 8.362], [4.738, 3.371, 6.488], [8.145, 1.178, 11.696], [9.82, 1.099, 9.757], [7.131, 2.637, 8.025], [1.788, 3.089, 7.547], [9.54, 8.51, 11.068], [5.706, 2.26, 7.258], [6.842, 6.506, 6.126], [7.89, 4.397, 13.492], [1.902, 8.423, 10.716], [9.773, 1.248, 11.361], [2.935, 7.971, 14.193], [5.183, 7.363, 10.97], [1.325, 7.851, 13.897], [2.194, 0.547, 9.922], [6.073, 9.431, 12.399], [4.189, 9.704, 10.52], [3.502, 2.95, 13.664], [9.03, 7.096, 10.653], [1.808, 2.898, 5.91], [3.081, 8.616, 6.77], [7.439, 0.413, 17.835], [1.93, 9.068, 23.726], [7.137, 8.377, 17.821], [5.43, 9.066, 23.722], [3.62, 4.713, 18.147], [0.318, 7.004, 19.683], [9.052, 8.148, 19.535], [3.681, 2.669, 23.288], [1.902, 0.132, 20.16], [3.61, 0.997, 19.466], [5.359, 10.48, 15.717], [7.116, 5.658, 18.2], [3.683, 4.138, 21.898], [7.182, 4.137, 21.906], [8.856, 9.525, 18.074], [1.939, 6.625, 23.671], [1.855, 5.492, 20.011], [0.18, 4.141, 21.91], [7.179, 2.664, 23.293], [10.496, 2.661, 14.338], [0.058, 5.767, 18.116], [8.929, 6.624, 23.678], [5.64, 4.21, 18.461], [0.376, 1.395, 19.61], [5.057, 2.178, 18.393], [1.962, 7.911, 18.985], [5.369, 5.441, 20.059], [1.934, 3.817, 23.718], [7.184, 1.412, 21.707], [1.624, 9.597, 16.91], [3.688, 6.666, 21.712], [0.172, 1.415, 21.712], [3.385, 10.281, 17.861], [5.433, 5.256, 22.194], [0.178, 9.387, 21.913], [7.183, 6.665, 21.716], [1.714, 5.505, 16.262], [3.679, 9.386, 21.906], [8.928, 3.816, 23.726], [10.436, 6.383, 16.038], [1.6, 4.167, 18.157], [3.681, 7.918, 23.299], [3.677, 6.744, 19.344], [0.18, 7.92, 23.306], [8.93, 5.257, 22.202], [10.377, 8.28, 16.868], [5.431, 1.373, 23.658], [7.18, 7.917, 23.302], [3.679, 1.412, 21.707], [8.909, 0.414, 19.977], [7.182, 9.384, 21.908], [5.432, 6.622, 23.672], [7.05, 1.284, 19.503], [0.178, 2.669, 23.296], [7.377, 3.209, 19.069], [5.431, 0.0, 22.189], [0.182, 6.667, 21.721], [8.928, 9.068, 23.73], [1.928, 0.004, 22.195], [5.428, 3.814, 23.719], [7.046, 7.142, 19.539], [5.233, 7.986, 19.656], [0.186, 0.057, 18.138], [8.95, 5.623, 20.111], [1.928, 1.377, 23.663], [8.928, 0.004, 22.196], [8.848, 4.52, 18.44], [1.933, 5.257, 22.196], [3.736, 1.395, 13.241], [8.926, 1.374, 23.669], [9.14, 1.917, 16.308], [3.571, 3.184, 15.263], [9.224, 6.62, 14.448], [2.222, 2.468, 19.208], [5.127, 1.987, 16.195], [3.834, 5.383, 15.945], [5.426, 0.255, 20.097], [1.111, 2.875, 16.752], [9.089, 4.798, 16.405], [4.455, 3.968, 12.86], [6.318, 3.811, 12.158], [0.009, 4.921, 13.051], [3.765, 6.625, 14.359], [5.109, 8.96, 17.17], [2.957, 8.807, 15.618], [10.29, 3.246, 19.06], [7.917, 3.325, 15.36], [4.343, 7.022, 17.396], [3.297, 1.9, 10.98], [5.956, 3.986, 16.45], [0.682, 8.897, 12.249], [5.606, 0.449, 13.625]]}, "structure_after_r2SCAN": {"cell_angstrom": [10.5, 10.5, 29.0], "elements": "O Si O Si O O Si Si O Si O Si O O O O Si O O O O Si Si O O O Si O O O O O Si O O O O Si O O O O Si O O Si Si Si O O O Si O O Si O O O O O O Si Si O O O O O Si Si Si Si O O O O O Hf O Hf O Hf O O O O Hf O O O Hf O O O Hf Hf O O O O O Hf O O O Hf O O O O O Hf Hf Hf Hf Hf Hf O O Hf O O O O Hf Hf O Hf O O Hf O Hf O O O O Hf Hf Hf O O O O O O In Lu O O O O In O O In O O In O Lu O In In", "tags": "11000111100000111010100001100110101010001001010000001100100111111111110012121112111122121221121111122122122212211212212221221212222211112212121111111111111111111111", "positions_angstrom": [[1.061, 0.551, 15.398], [0.096, 1.793, 15.659], [5.775, 4.204, 5.531], [0.482, 7.724, 6.174], [7.397, 4.171, 7.54], [2.913, 3.556, 9.873], [6.914, 1.155, 10.616], [4.582, 8.797, 11.691], [6.338, 2.246, 14.288], [7.151, 4.893, 6.094], [1.87, 5.605, 8.409], [2.647, 4.184, 8.42], [4.549, 8.046, 6.432], [10.038, 4.964, 7.405], [7.032, 2.439, 9.614], [6.21, 5.08, 10.531], [5.948, 6.509, 9.941], [0.224, 9.252, 5.63], [7.546, 7.538, 9.711], [6.677, 8.81, 7.545], [5.604, 1.69, 11.441], [1.114, 0.074, 6.082], [10.056, 5.0, 5.774], [2.691, 8.866, 8.335], [0.391, 0.531, 7.45], [10.103, 2.905, 11.637], [0.237, 3.46, 13.01], [0.072, 7.45, 7.749], [1.223, 1.496, 5.301], [9.977, 6.11, 9.825], [0.15, 0.443, 12.277], [8.544, 4.627, 5.27], [2.512, 9.529, 9.789], [0.797, 4.043, 5.294], [1.821, 3.357, 13.011], [3.434, 2.932, 5.585], [6.853, 10.24, 9.796], [5.918, 7.465, 7.063], [4.088, 4.281, 7.684], [10.306, 6.548, 5.292], [3.349, 8.839, 12.797], [8.363, 1.619, 7.635], [0.286, 5.98, 8.43], [8.321, 6.173, 11.764], [2.669, 10.062, 6.135], [8.738, 5.658, 13.232], [9.507, 0.617, 8.258], [7.537, 9.067, 8.89], [5.611, 6.534, 8.355], [2.092, 7.518, 6.122], [8.942, 9.605, 8.362], [4.738, 3.371, 6.488], [8.118, 1.174, 11.694], [9.784, 1.141, 9.747], [7.131, 2.637, 8.025], [1.788, 3.089, 7.547], [9.417, 8.493, 11.169], [5.706, 2.26, 7.258], [6.842, 6.506, 6.126], [7.668, 4.44, 13.447], [1.724, 8.435, 10.629], [9.731, 1.335, 11.342], [2.778, 7.996, 14.099], [5.043, 7.437, 10.892], [1.137, 7.753, 13.854], [2.027, 0.551, 9.806], [5.869, 9.419, 12.407], [4.025, 9.788, 10.505], [3.274, 2.944, 13.623], [8.973, 7.091, 10.635], [1.808, 2.898, 5.91], [3.081, 8.616, 6.77], [6.906, 1.025, 17.432], [1.664, 9.563, 23.344], [7.002, 8.905, 17.419], [5.164, 9.561, 23.34], [3.319, 4.986, 17.902], [0.012, 7.463, 19.234], [8.874, 8.698, 19.042], [3.415, 3.164, 22.906], [1.643, 0.541, 19.803], [3.363, 1.407, 19.154], [5.048, 10.646, 15.533], [6.93, 6.157, 17.807], [3.417, 4.633, 21.515], [6.917, 4.632, 21.524], [8.525, 10.269, 17.57], [1.673, 7.12, 23.289], [1.578, 5.963, 19.626], [-0.086, 4.636, 21.528], [6.914, 3.159, 22.911], [10.121, 2.607, 14.261], [-0.199, 6.172, 17.663], [8.664, 7.119, 23.296], [5.412, 4.709, 18.095], [0.156, 1.817, 19.192], [4.828, 2.67, 18.265], [1.753, 8.29, 18.461], [5.107, 5.897, 19.714], [1.668, 4.312, 23.336], [6.918, 1.907, 21.325], [1.531, 9.692, 16.837], [3.423, 7.161, 21.33], [-0.093, 1.91, 21.33], [3.273, 10.595, 17.628], [5.167, 5.75, 21.812], [-0.088, 9.882, 21.53], [6.917, 7.16, 21.334], [1.531, 5.528, 15.925], [3.413, 9.881, 21.524], [8.662, 4.311, 23.344], [10.393, 6.702, 15.569], [1.311, 4.493, 17.8], [3.416, 8.412, 22.917], [3.441, 7.03, 18.97], [-0.086, 8.415, 22.924], [8.664, 5.752, 21.82], [10.327, 8.501, 16.422], [5.166, 1.868, 23.276], [6.915, 8.412, 22.92], [3.413, 1.906, 21.324], [8.595, 0.938, 19.452], [6.917, 9.879, 21.526], [5.166, 7.117, 23.29], [6.7, 1.83, 19.193], [-0.087, 3.164, 22.914], [7.127, 3.723, 18.753], [5.166, 0.495, 21.807], [-0.083, 7.162, 21.338], [8.662, 9.563, 23.348], [1.663, 0.499, 21.813], [5.162, 4.309, 23.337], [6.956, 7.655, 19.115], [5.03, 8.405, 19.114], [0.05, 0.296, 17.853], [8.72, 6.19, 19.71], [1.663, 1.872, 23.281], [8.663, 0.499, 21.814], [8.604, 4.954, 18.064], [1.668, 5.752, 21.814], [3.538, 1.458, 13.021], [8.661, 1.868, 23.287], [9.033, 1.38, 16.064], [3.342, 3.067, 15.23], [8.855, 6.848, 14.293], [1.953, 2.872, 18.934], [5.061, 2.13, 16.137], [3.704, 5.381, 15.62], [5.175, 0.65, 19.763], [0.739, 2.882, 16.652], [8.95, 4.725, 16.086], [4.268, 4.054, 12.985], [6.092, 3.835, 12.197], [-0.251, 4.996, 13.237], [3.671, 6.698, 14.092], [4.892, 9.11, 16.939], [2.794, 8.809, 15.506], [10.005, 3.702, 18.794], [8.005, 3.128, 15.14], [4.255, 7.058, 17.072], [3.324, 1.759, 10.816], [5.606, 4.277, 16.155], [0.611, 8.986, 12.217], [5.423, 0.508, 13.549]]}, "run_times": ["melt and quench of 2 cells with the learned potential PET-MAD, 64 runs (164 atoms): 2,206 to 5,253 s each on 4 vCPUs (AMD EPYC, Intel Xeon).", "r²SCAN relaxation, 128 runs (164 atoms): 121 to 874 s each on 16 vCPUs (AMD EPYC, Intel Xeon).", "HSE06 single point, 4 runs (164 atoms): 380 to 559 s each on 16 vCPUs (AMD EPYC)."]}